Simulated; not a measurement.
{"formula": "Ce2CdN2Se2", "space_group": "P4_2/nmc", "property": "electric field gradients and quadrupole couplings", "method": {"name": "r²SCAN", "program": "dft", "known_error": "In our tests on 74 crystals, 83 quadrupole couplings of various elements lay typically 10% from the measured ones, and within 25% four times in five, though small ones can be far off."}, "notes": ["The gradients are for atoms at rest. Vzz is the tensor's principal value of largest size. A coupling is the size of eQVzz/h, for the isotope's tabulated quadrupole moment Q (Stone, IAEA, INDC(NDS)-0833, 2021).", "Spin–orbit coupling is left out, which can move the gradients at and beside Ce. In our tests it moved some heavy elements' by next to nothing, and Bi's in Bi₂Se₃ by over half."], "values": {"sites": {"Ce": {"Vzz_1e21_V_per_m2": 14.8, "asymmetry": 0.04}, "Cd": {"Vzz_1e21_V_per_m2": -4.67, "asymmetry": 0.0}, "N": {"Vzz_1e21_V_per_m2": 0.43, "asymmetry": 0.18, "Vzz_axis": "along c", "isotope": "14N", "quadrupole_coupling_size_MHz": 0.211, "highest_NQR_line_MHz": 0.168}, "Se": {"Vzz_1e21_V_per_m2": -13.6, "asymmetry": 0.12}}}, "structure": {"origin_choice": 2, "cell": {"a": 3.954, "c": 18.704}, "sites": [["Ce", "4d", 0.25, 0.25, 0.0606], ["Cd", "2a", 0.75, 0.25, 0.75], ["N", "4c", 0.75, 0.25, 0.5009], ["Se", "4d", 0.25, 0.25, 0.3453]], "relaxed_in": "r²SCAN", "starting_structure": "a calculated one, made by putting other elements into a structure from the Materials Project or the Crystallography Open Database and relaxing it with the learned potential PET-OMat"}, "ground_state": {"method": "r²SCAN", "program": "dft", "energy_above_hull_meV_per_atom": 18, "magnetic_order": "none"}, "notes_on_the_results": {"notes": ["By Löwdin's projections, N's p orbital along the axis of Vzz holds 1.32 electrons, and the two across it 1.30 each on average. These counts move charge from anions to cations, so they compare only between sites with like neighbours, and to about 0.03 electron. In our tests an imbalance of under 0.2 electron followed the gradient poorly.", "The remaining notes are on the crystal's structure and ground state.", "At its size, the gap in r²SCAN is typically 20 to 40% too narrow, by our tests, and can be under half the real one."]}, "run_times": {"this_property": ["r²SCAN single point with electric field gradients (14 atoms, 128 k-points): 94 s on 4 vCPUs (Intel Xeon).", "r²SCAN single point (14 atoms, 128 k-points): 82 s on 4 vCPUs (Intel Xeon).", "Together these used 12 vCPU-minutes."]}}